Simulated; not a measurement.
{"formula": "LaZnInTe3", "space_group": "P2_1/m", "property": "orbital make-up of the electronic states", "method": {"name": "r²SCAN+rVV10, with Löwdin's projections of the states", "program": "our DFT code", "known_error": "In our tests on 61 crystals, our DFT code and VASP agreed within 0.05 eV on a centre and 1 point on a share nine times in ten, but another choice of orbitals often changes a share by 10 to 60% of itself, and typically moves a centre by 0.1 eV, or by 0.3 for an early metal's d and 0.7 for a metal's p."}, "notes": ["Our DFT code projects the states on free atoms' orbitals, made orthogonal by Löwdin's method, and our own script averages over energy, so counts and shares are approximate.", "A shell's centre is the mean energy of the middle 80% of its filled states, over all its element's atoms, and its marks are the means around their 10% and 90% points. Its count includes its share of the bonds, so a formally empty shell has one too.", "In our tests against measurement (in arXiv:1505.05245 and arXiv:2007.11150), r²SCAN put the d states of Zn and Cd 1.6 to 3.2 eV too high.", "The shares of the highest filled and the lowest empty state are means over any states that are degenerate with them. Those within 0.3 eV can differ, since a flatter band nearby can outweigh that state.", "The d shell of La is wide enough to take in part of the neighbours' states, so its weight in the filled states can be too high.", "The f shell of La is empty in the free atom, so its count is mixed in from other states, and its weight in the filled states depends much on the projection.", "r²SCAN puts the empty f levels of La too low, so their share of the lowest empty states can be too high.", "These states are calculated without spin–orbit coupling, which would split In 5p and Te 5p.", "The remaining notes are on the crystal's structure and ground state.", "Without spin–orbit coupling, a narrow gap in r²SCAN+rVV10 of a compound of Sb, Te, Hg or Tl can be too wide as well as too narrow."], "caution": "Some of these results are doubtful; see the notes after them.", "structure": {"cell": {"a": 9.597, "b": 4.447, "c": 9.994, "beta": 103.04}, "sites": [["La", "2e", 0.1707, 0.25, 0.155], ["Zn", "2e", 0.5854, 0.25, 0.6047], ["In", "2e", 0.6939, 0.25, 0.2121], ["Te", "2e", 0.0635, 0.25, 0.8248], ["Te", "2e", 0.3013, 0.25, 0.4879], ["Te", "2e", 0.5974, 0.25, 0.8718]], "relaxed_in": "r²SCAN+rVV10", "starting_structure": "a calculated one from the Open Quantum Materials Database"}, "values": {"filled_shells": {"La 5d": {"electrons_per_atom": 1.9, "centre_eV": null, "lower_mark_eV": null, "upper_mark_eV": -1.0}, "La 4f": {"electrons_per_atom": 0.2, "centre_eV": -1.4, "lower_mark_eV": -4.2, "upper_mark_eV": -0.5}, "Zn 3d": {"electrons_per_atom": 10.0, "centre_eV": -7.4, "lower_mark_eV": -7.5, "upper_mark_eV": -7.3}, "In 5s": {"electrons_per_atom": 1.9, "centre_eV": -3.29, "lower_mark_eV": -5.4, "upper_mark_eV": -0.6}, "In 5p": {"electrons_per_atom": 1.1, "centre_eV": null, "lower_mark_eV": null, "upper_mark_eV": -1.5}, "Te 5s": {"electrons_per_atom": 1.7, "centre_eV": -10.84, "lower_mark_eV": -11.5, "upper_mark_eV": -8.5}, "Te 5p": {"electrons_per_atom": 4.6, "centre_eV": -2.27, "lower_mark_eV": -4.5, "upper_mark_eV": -1.0}}, "shares_within_0.3_eV_of_the_valence_band_top_percent": {"Te 5p": 53, "In 5s": 29, "La 5d": 6, "La 4f": 5, "In 5p": 2, "Te 5s": 2, "the rest": 4}, "shares_within_0.3_eV_of_the_conduction_band_bottom_percent": {"In 5p": 16, "Te 5p": 14, "La 5d": 11, "Te 5s": 5, "La 4f": 4, "In 5s": 2, "the rest": 48}, "shares_of_the_highest_filled_state_percent": {"Te 5p": 55, "In 5s": 29, "La 4f": 7, "Te 5s": 2, "In 5p": 2, "La 5d": 1, "the rest": 4}, "shares_of_the_lowest_empty_state_percent": {"In 5p": 19, "Te 5p": 9, "La 5d": 9, "Te 5s": 6, "La 4f": 4, "In 5s": 1, "the rest": 52}}, "ground_state": {"method": "r²SCAN+rVV10", "program": "our DFT code", "energy_above_hull_meV_per_atom": 132, "magnetic_order": "none"}, "notes_on_the_results": {"notes": ["Part of La 5d lies far down, among the s bands, which pull its lower mark down to −9.1 eV, and can pull its centre too, which comes out at −2.78 eV, so neither is given as a value.", "Part of In 5p lies far down, among the s bands, which pull its lower mark down to −10.9 eV, and can pull its centre too, which comes out at −4.01 eV, so neither is given as a value.", "Energies are from the valence-band top, and states are counted down to −12 eV, or −17 for La 5d, Zn 3d, In 5s, In 5p, Te 5s and Te 5p. A shell may have gaps between its marks, so its centre is a mean and needn't be a level. Weight in a distant band can pull a mark far out, and the centre too.", "The rest of the states lies in shells that aren't named, such as most elements' outer s, or in no orbital, as between the atoms. At the conduction-band bottom it is so large that the named shells are a poor description. Most metals' empty p shells aren't projected on, so their neighbours' counts and shares take in part of that weight.", "The remaining notes are on the crystal's structure and ground state.", "The crystal's relaxation moved far from the starting structure."]}, "run_times": {"this_property": ["Our DFT code, r²SCAN+rVV10 single point with density of states (12 atoms, 54 k-points, 468-point k-mesh for the density of states): 1.9 min on 16 vCPUs (Intel Xeon)."]}}